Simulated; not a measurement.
{"series": "TiCpCl3* + Al* → TiCpCl2* + AlCl* (Cp is cyclopentadienyl, C5H5), on the clean faces of conductors", "what_changes": "the face", "about": "These values are gathered from the members' own records, and the series may have further members that aren't given here. A pair of members is compared in the methods that have both. The methods disagree on it if two put it in opposite orders, each by more than any stated margin, and it's otherwise too close to tell if one is within that margin. Signs are counted likewise. A percentage is null where the mean size is within the margin. Agreement between methods doesn't show that they're right.", "quantities": [{"quantity": "the reaction's energy, in eV", "methods_and_checks": ["Plane-wave PAW DFT. rev-vdW-DF2 made the structures and vibrations, from starts that learned potentials proposed, and r²SCAN+rVV10, optB88-vdW and RPBE are single points on those structures. optB88-vdW is close kin to rev-vdW-DF2, so their agreement shows little, and RPBE has no dispersion, so it binds large fragments too weakly. A star marks what is adsorbed. Each fragment is alone in its cell on a clean face, where a film that grows is crowded and rough. Energies are electronic, with no zero-point energy unless they say so. Against 9 binding energies of H, O and small molecules on Ru, Rh and Ir, derived from measurements, the mean absolute error was 0.33 eV (29% of the mean size) in rev-vdW-DF2, 0.49 (43%) in r²SCAN+rVV10, 0.33 (29%) in optB88-vdW and 0.29 (25%) in RPBE. In rev-vdW-DF2, all of them were too strong. RPBE's error is mostly that of NH₃ and two alkanes, which it binds too weakly or not at all. In rev-vdW-DF2, 7 differences between them of over 0.2 eV (0.61 on average) were 25% off, and 100% had the right sign. So rev-vdW-DF2 missed our pass mark (0.2 eV and 25%, with differences under 50% off and 85% right in sign). Trends between faces are barely tested. No measured case had a halogen, a precursor or a large ligand, or was on Mo or a compound. In all 26 whole reactions that were checked against tabulated enthalpies (of metal halides, carbonyls and RuO₄), all four methods put the way from the gaseous precursor to the film too far uphill, by a mean 1.6 to 1.9 eV a molecule (47% to 57% of the mean size). Their spread doesn't show this error, and how it's shared among the steps is unknown."], "members": [{"member": "Al₃Ti(110)", "note": "TiCpCl3* is taken as it lands from the gas, with no full bond from its Ti to the slab. A form with one may be much lower, and may be the one in which it lands on another face. TiCpCl3* has a moment in r²SCAN+rVV10 that differs from rev-vdW-DF2's by over 2 μB, so that energy may include the slab's own magnetism. TiCpCl2* has a moment in r²SCAN+rVV10 that differs from rev-vdW-DF2's by over 2 μB, so that energy may include the slab's own magnetism.", "rev-vdW-DF2": -1.15, "r²SCAN+rVV10": -1.22, "optB88-vdW": -1.03, "RPBE": -0.77}, {"member": "γ-TiAl(110)", "note": "TiCpCl3* is taken as it lands from the gas, with no full bond from its Ti to the slab. A form with one may be much lower, and may be the one in which it lands on another face. TiCpCl3* has a moment, but r²SCAN+rVV10 would make the whole slab a magnet. So that method ran without spin, and its energy includes rev-vdW-DF2's change with spin, of -0.10 eV. TiCpCl3* has a moment in RPBE that differs from rev-vdW-DF2's by over 2 μB, so that energy may include the slab's own magnetism. TiCpCl2* has a moment, but r²SCAN+rVV10 would make the whole slab a magnet. So that method ran without spin, and its energy includes rev-vdW-DF2's change with spin, of -0.02 eV. TiCpCl2* has a moment in RPBE that differs from rev-vdW-DF2's by over 2 μB, so that energy may include the slab's own magnetism.", "rev-vdW-DF2": -1.7, "r²SCAN+rVV10": -1.91, "optB88-vdW": -1.58, "RPBE": -1.32}], "agreement": {"margin": 0.05, "all methods but RPBE": {"on_each_member's_sign": {"agree": 2, "disagree": 0}, "on_each_pair's_order": {"agree": 1, "disagree": 0}}, "all methods": {"on_each_member's_sign": {"agree": 2, "disagree": 0}, "on_each_pair's_order": {"agree": 1, "disagree": 0}}, "r²SCAN+rVV10 against rev-vdW-DF2": {"on_each_member's_sign": {"agree": 2, "disagree": 0}, "on_each_pair's_order": {"agree": 1, "disagree": 0}, "mean_difference": -0.14, "mean_absolute_difference_as_percent_of_the_mean_size": 9.8, "mean_absolute_difference_in_changes_between_members_as_percent_of_their_mean_size": 25.5}, "optB88-vdW against rev-vdW-DF2": {"on_each_member's_sign": {"agree": 2, "disagree": 0}, "on_each_pair's_order": {"agree": 1, "disagree": 0}, "mean_difference": 0.12, "mean_absolute_difference_as_percent_of_the_mean_size": 8.4, "mean_absolute_difference_in_changes_between_members_as_percent_of_their_mean_size": 0.0}, "RPBE against rev-vdW-DF2": {"on_each_member's_sign": {"agree": 2, "disagree": 0}, "on_each_pair's_order": {"agree": 1, "disagree": 0}, "mean_difference": 0.38, "mean_absolute_difference_as_percent_of_the_mean_size": 26.7, "mean_absolute_difference_in_changes_between_members_as_percent_of_their_mean_size": 0.0}}}, {"quantity": "the barrier, as the rise from the reactants to the highest of them, the top and the products, in eV", "methods_and_checks": ["Plane-wave PAW DFT. rev-vdW-DF2 made the structures and vibrations, from starts that learned potentials proposed, and r²SCAN+rVV10, optB88-vdW and RPBE are single points on those structures. optB88-vdW is close kin to rev-vdW-DF2, so their agreement shows little, and RPBE has no dispersion, so it binds large fragments too weakly. A star marks what is adsorbed. Each fragment is alone in its cell on a clean face, where a film that grows is crowded and rough. Energies are electronic, with no zero-point energy unless they say so. Against 15 barriers of small molecules on Ru, Rh, Ir and NiAl, derived from measurements (three are those of functionals that match molecular beams, one of them RPBE), the mean absolute error was 0.41 eV (46% of the mean size) in rev-vdW-DF2, 0.50 (55%) in r²SCAN+rVV10, 0.35 (39%) in optB88-vdW and 0.16 (18%) in RPBE. On average rev-vdW-DF2 put the 7 from the gas 0.56 eV (77%) too low, the 5 splittings on the surface 0.29 eV (31%) too low and the 3 recombinations 0.28 eV (22%) too high. In rev-vdW-DF2, 29 differences between them of over 0.2 eV (0.87 on average) were 58% off, and 86% had the right sign. So rev-vdW-DF2 missed our pass mark (0.2 eV and 25%, with differences under 50% off and 85% right in sign). RPBE met it. Trends between faces are barely tested. No measured case had a halogen, a precursor or a large ligand, or was on Mo or a silicide. In all 26 whole reactions that were checked against tabulated enthalpies (of metal halides, carbonyls and RuO₄), all four methods put the way from the gaseous precursor to the film too far uphill, by a mean 1.6 to 1.9 eV a molecule (47% to 57% of the mean size). Their spread doesn't show this error, and how it's shared among the steps is unknown."], "members": [{"member": "Al₃Ti(110)", "note": "TiCpCl3* is taken as it lands from the gas, with no full bond from its Ti to the slab. A form with one may be much lower, and may be the one in which it lands on another face. TiCpCl3* has a moment in r²SCAN+rVV10 that differs from rev-vdW-DF2's by over 2 μB, so that energy may include the slab's own magnetism. TiCpCl2* has a moment in r²SCAN+rVV10 that differs from rev-vdW-DF2's by over 2 μB, so that energy may include the slab's own magnetism. The minimum just before the top, with the reactants side by side, lies 0.14 eV below them apart, so the barrier from there is that much higher.", "rev-vdW-DF2": 0.42, "r²SCAN+rVV10": 0.56, "optB88-vdW": 0.48, "RPBE": 1.03}, {"member": "γ-TiAl(110)", "note": "TiCpCl3* is taken as it lands from the gas, with no full bond from its Ti to the slab. A form with one may be much lower, and may be the one in which it lands on another face. TiCpCl3* has a moment, but r²SCAN+rVV10 would make the whole slab a magnet. So that method ran without spin, and its energy includes rev-vdW-DF2's change with spin, of -0.10 eV. TiCpCl3* has a moment in RPBE that differs from rev-vdW-DF2's by over 2 μB, so that energy may include the slab's own magnetism. TiCpCl2* has a moment, but r²SCAN+rVV10 would make the whole slab a magnet. So that method ran without spin, and its energy includes rev-vdW-DF2's change with spin, of -0.02 eV. TiCpCl2* has a moment in RPBE that differs from rev-vdW-DF2's by over 2 μB, so that energy may include the slab's own magnetism. The top has a moment, but r²SCAN+rVV10 would make the whole slab a magnet. So that method ran without spin, and its energy includes rev-vdW-DF2's change with spin, of -0.13 eV. The top has a moment in RPBE that differs from rev-vdW-DF2's by over 2 μB, so that energy may include the slab's own magnetism.", "rev-vdW-DF2": 0.22, "r²SCAN+rVV10": 0.23, "optB88-vdW": 0.23, "RPBE": 0.3}], "agreement": {"margin": 0.05, "all methods but RPBE": {"on_each_member's_sign": {"agree": 2, "disagree": 0}, "on_each_pair's_order": {"agree": 1, "disagree": 0}}, "all methods": {"on_each_member's_sign": {"agree": 2, "disagree": 0}, "on_each_pair's_order": {"agree": 1, "disagree": 0}}, "r²SCAN+rVV10 against rev-vdW-DF2": {"on_each_member's_sign": {"agree": 2, "disagree": 0}, "on_each_pair's_order": {"agree": 1, "disagree": 0}, "mean_difference": 0.075, "mean_absolute_difference_as_percent_of_the_mean_size": 23.4, "mean_absolute_difference_in_changes_between_members_as_percent_of_their_mean_size": 65.0}, "optB88-vdW against rev-vdW-DF2": {"on_each_member's_sign": {"agree": 2, "disagree": 0}, "on_each_pair's_order": {"agree": 1, "disagree": 0}, "mean_difference": 0.035, "mean_absolute_difference_as_percent_of_the_mean_size": 10.9, "mean_absolute_difference_in_changes_between_members_as_percent_of_their_mean_size": 25.0}, "RPBE against rev-vdW-DF2": {"on_each_member's_sign": {"agree": 2, "disagree": 0}, "on_each_pair's_order": {"agree": 1, "disagree": 0}, "mean_difference": 0.345, "mean_absolute_difference_as_percent_of_the_mean_size": 107.8, "mean_absolute_difference_in_changes_between_members_as_percent_of_their_mean_size": 265.0}}}]}